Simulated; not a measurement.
{"formula": "Ba2TmNbO6", "space_group": "Fm-3m", "property": "point defect", "of": {"defect": "N on O's site"}, "method": {"name": "DD-RSH-CAM supercell at one k-point, with the atoms held where r²SCAN left them after a search in PBEsol, and corrected for its size", "program": "VASP 6.6.1, with our DFT code for the band gap and the permittivities, and pydefect 0.10.1 for the correction", "known_error": "Four deep acceptors' levels were 0.4 to 1.2 eV deeper than measured."}, "notes": ["The remaining notes are on the crystal's structure and ground state.", "Tm is calculated as trivalent, with its 4f electrons held in the core, so their moment and levels are left out. Its PAW file is pslibrary's, regenerated with an added f projector that was set by agreement with VASP.", "Tm's empty 4f level may really lie below the conduction band, and narrow the gap.", "The gap in r²SCAN is usually too narrow, unless a real 4f level lies inside it."], "caution": "Some of these results are doubtful; see the notes after them.", "values": {"host_band_gap_eV": 5.62, "stable_charges": null, "transition_levels": [{"charges": "+3/+2", "above_valence_band_eV": 1.7, "below_conduction_band_eV": 3.92}, {"charges": "+2/0", "above_valence_band_eV": null, "below_conduction_band_eV": null}, {"charges": "0/-1", "above_valence_band_eV": 2.55, "below_conduction_band_eV": 3.07}]}, "structure": {"cell": {"a": 8.396}, "sites": [["Ba", "8c", 0.25, 0.25, 0.25], ["Tm", "4a", 0, 0, 0], ["Nb", "4b", 0.5, 0.5, 0.5], ["O", "24e", 0.2622, 0, 0]], "relaxed_in": "r²SCAN", "starting_structure": "a calculated one from the Materials Project"}, "ground_state": {"method": "r²SCAN", "program": "our DFT code", "energy_above_hull_meV_per_atom": 0, "magnetic_order_without_4f_moments": "none"}, "notes_on_the_results": {"notes": ["Charges from +3 to −1 were calculated, in a supercell of 60 atoms whose images lie 10.3 Å apart. There, at one mean-value k-point, away from Γ, VASP relaxed 17 defect structures with PBEsol, and then, with r²SCAN, the best at each charge that the defect held. A relaxation stops, often at its first step in the second functional, once it is predicted to gain under 4 meV more in the first or 8 meV in the second, and that gain is counted. One that runs out of steps may have up to 50 meV left. The size correction (after Kumagai and Oba) uses a static permittivity of 45.", "VASP then ran DD-RSH-CAM on five of the defect's structures and on the perfect cell, with the atoms held. Those are the states that were stable in r²SCAN or might become so, and the hybrid hasn't tested any other charge. The valence-band top is the perfect cell's highest level, moved by r²SCAN's step from its k-point to the true top, and the gap of 5.6 eV is DD-RSH-CAM's by our DFT code. The 4f electrons of Tm are held in the core, so any band edge, level or trapping that they would bring is left out. DD-RSH-CAM's share of exact exchange falls from 100% at short range to 22% at long range, which is the inverse of the crystal's electronic permittivity, and is half way between at 0.3 Å. Where a band edge is made of d levels whose shell isn't full, DD-RSH-CAM's gap can be far too wide: by 1 to 3 eV in the monoxides from MnO to NiO (Liu et al., 2020, J. Phys.: Condens. Matter 32, 015502). In our tests it is 0.7 eV too wide in TiO₂, whose shell is empty, and in LiCoO₂, whose cobalt has no moment, it is 6.5 eV where HSE06 gives 4.2.", "At a charge of +1 it was run only without spin, between two states that have spin. So a lower state there may have been missed, and the level that skips it isn't settled.", "As the Fermi level rises through the gap, the defect's charge seems to go from +3 to +2, then 0, then −1. (+3/+2) lies 1.70 eV above the valence-band top and 3.92 eV below the conduction-band bottom. (+2/0) isn't settled, and came out 2.46 eV above the valence-band top and 3.16 eV below the conduction-band bottom. It takes more than one electron at once (negative U), and there the charge +1 lies 0.12 eV higher. (0/−1) lies 2.55 eV above the valence-band top and 3.07 eV below the conduction-band bottom.", "Counting from the valence-band top, the study from r²SCAN's energies, in HSE06's gap of 4.5 eV, has (+3/+2) at 0.82 eV; (+2/0) at 1.57 eV; (0/−1) at 1.73 eV. That puts (+3/+2) 3.68 eV, (+2/0) 2.92 eV and (0/−1) 2.76 eV below HSE06's conduction-band bottom.", "At a charge of −1, it has 1 Nb at 1.88 Å and 1 Tm at 2.24 Å, where O had 1 Nb at 2.00 Å and 1 Tm at 2.20 Å. At a charge of 0, with one unpaired electron and 66% of the atoms' spin on one N, it has 1 Nb at 2.04 Å, 1 Tm at 2.28 Å and 2 Ba at 2.86 to 2.99 Å, where O had 1 Nb at 2.00 Å, 1 Tm at 2.20 Å and 2 Ba at 2.97 Å. At a charge of +2, with one unpaired electron and 62% of the atoms' spin on one N, it has 1 O at 1.39 Å and 1 Nb at 2.11 Å, where O had 1 Nb at 2.00 Å and 1 Tm at 2.20 Å (of which 1 Tm is now 2.56 Å away), and lies 0.8 Å off the site, and one O atom has moved 0.8 Å towards the defect's site. At a charge of +3, it has 2 O at 1.48 Å and 1 Nb at 2.04 Å, where O had 1 Nb at 2.00 Å and 1 Tm at 2.20 Å (of which 1 Tm is now 2.89 Å away), and lies 1.0 Å off the site, and 2 O atoms have moved 0.6 to 0.7 Å towards the defect's site.", "At a charge of +3, DD-RSH-CAM leaves a force of 1.3 eV/Å, net of any in the perfect cell, on an atom, so that state might gain up to some tenths of an eV by relaxing.", "No charge more positive than +3 was calculated, though it may reach one, so a level may be missing. Only the nearest neighbours are listed, so longer bonds may be left out.", "Another form of this crystal is 1 meV per atom lower, so this one may be unstable to a distortion that this supercell can't hold."]}, "run_times": {"this_property": ["Our DFT code, r²SCAN DFPT permittivity and Born charges with their ground state (10 atoms, 4×4×4 k-mesh, 4×4×4 k-mesh for the field's response in a reduced basis, 8×8×8 k-mesh for the sum of the electric susceptibility): 90 s on 4 vCPUs (AMD EPYC).", "Our DFT code, RPA@r²SCAN dielectric matrix at one q-point with its ground state (10 atoms, 4 k-points, 1,328 empty bands, 150 eV screening cutoff): 17 s on 16 vCPUs (Intel Xeon).", "Our DFT code, DD-RSH-CAM single point (10 atoms, 4×4×4 k-mesh): 15 s on 16 vCPUs (AMD EPYC).", "Our DFT code, r²SCAN single point (10 atoms, 4×4×4 k-mesh): 6 s on 4 vCPUs (AMD EPYC).", "Our DFT code, HSE06 single point (10 atoms, 4×4×4 k-mesh): 11 s on 16 vCPUs (AMD EPYC).", "Our DFT code, r²SCAN single point with band energies (10 atoms, 5×5×5 k-mesh, bands at 4 k-points): 5 s on 4 vCPUs (AMD EPYC).", "Our DFT code, r²SCAN DFPT Γ-point phonons, permittivity and Born charges with their ground state (10 atoms, 4×4×4 k-mesh, 4×4×4 k-mesh for the field's response in a reduced basis, 8×8×8 k-mesh for the sum of the electric susceptibility): 3.4 min on 4 vCPUs (AMD EPYC).", "pydefect, finite-size charge corrections, 21 runs: 2 to 3 s each on 4 vCPUs, summing to 47 s.", "Its runs, timed or not, include those on the perfect crystal, and the semilocal search for the defect's structures."]}}